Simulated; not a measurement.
{"formula": "NiPt3", "space_group": "Pmm2", "property": "magnetic ground state among collinear orders", "method": {"name": "r²SCAN", "program": "dft", "known_error": "On metals of V to Ni other than oxides and halides in our tests, it told rightly whether a magnet has a net moment or is an antiferromagnet in 82 of 96, made strong magnets' net moments 14% too large on average, and gave moments to 13 of 22 that have no magnetic order. Its competing phases and elements may have used any of our builds. Put on one zero, their energies agreed within 0.13 meV per atom in nine of ten, but about one magnetic run in fifty ended in another state."}, "notes": ["The moments are spins alone, and a site's is that within a sphere whose radius is about 0.4 of its atom's shortest bond.", "A label such as Pt1 counts that element's sites, in the structure's order.", "The values with spin–orbit coupling rest on a further run, with no atom moved and the spins started along c. All the others leave it out.", "Moments that are too large can reverse the polarisation's sign, as they do in iron.", "In our tests r²SCAN made most magnetic metals' net moments too large, a few by over half. A weak moment can be several times too large, and even a large one may not be real."], "caution": "Some of these results are doubtful; see the notes after them.", "structure": {"cell": {"a": 2.722, "b": 4.574, "c": 4.665}, "sites": [["Ni", "1a", 0, 0, 0], ["Pt", "1b", 0, 0.5, 0.3409], ["Pt", "1c", 0.5, 0, 0.4915], ["Pt", "1d", 0.5, 0.5, 0.8431]], "relaxed_in": "r²SCAN", "starting_structure": "a calculated one from the Alexandria database"}, "values": {"magnetic_order": "ferromagnetic", "kind_of_order_is_decided_in_this_method": true, "net_moment_μB_per_formula_unit": 1.82, "magnetisation_T": 0.36, "site_moments_μB": {"Ni": 1.13, "Pt1": 0.23, "Pt2": 0.33, "Pt3": 0.22}, "spin_polarisation_at_fermi_level_percent": -39, "with_spin_orbit": {"sizes_of_spin_moments_μB": {"Ni": 1.09, "Pt": {"from": 0.18, "to": 0.28}}, "net_spin_moment_μB_per_formula_unit": 1.65}, "without_it_on_the_same_k_points": {"sizes_of_spin_moments_μB": {"Ni": 1.12, "Pt": {"from": 0.2, "to": 0.31}}, "net_spin_moment_μB_per_formula_unit": 1.75}, "list_of_orders": [{"order": "parallel spins", "energy_meV_per_magnetic_atom": 0}, {"order": "spins opposed in none of the Ni–Ni pairs at 2.72 Å, half at 4.57 Å and none at 4.67 Å", "energy_meV_per_magnetic_atom": 12.8}, {"order": "spins opposed in none of the Ni–Ni pairs at 2.72 Å, all at 4.57 Å and none at 4.67 Å", "energy_meV_per_magnetic_atom": 23}, {"order": "spins opposed in none of the Ni–Ni pairs at 2.72 Å, none at 4.57 Å and all at 4.67 Å", "energy_meV_per_magnetic_atom": 46}, {"order": "spins opposed in all of the Ni–Ni pairs at 2.72 Å, none at 4.57 Å and none at 4.67 Å", "energy_meV_per_magnetic_atom": 53}]}, "ground_state": {"method": "r²SCAN", "program": "dft", "energy_above_hull_meV_per_atom": 93}, "notes_on_the_results": {"notes": ["By their coarse meshes of k-points, the list's energies can be several meV off.", "The polarisation is averaged over about 0.1 eV, and is negative since it favours the minority spin.", "Another structure of this formula, one built by analogy with a form of CoPt₃, in space group R-3m, lies 90 meV per atom below the crystal.", "This is the lowest state found from 12 collinear starts. The list's distances and energies, per Ni, are from rougher runs with fewer k-points, on the structure relaxed from parallel spins. With the two compared states relaxed and with the full k-points, the best other state of short period (spins opposed in none of the pairs at 2.72 Å, all at 4.57 Å and none at 4.67 Å) lies 20 meV per Ni higher. An order that turns over less often, as with two layers up and two down, or unevenly, as with one spin in four, lies closer to parallel spins, at +12.8 meV per Ni with the full k-points, but isn't counted as the best other state. The list leaves out further states, from +52 up."]}}